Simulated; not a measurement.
{"formula": "TaTe2", "space_group": "Fmm2", "property": "plasma frequency and Fermi velocity", "method": {"name": "r²SCAN+rVV10", "program": "The DFT code and BoltzTraP2 26.3.1", "known_error": "In our tests on 28 metals, its plasma frequencies missed the measured ones by 13% in the median and were mostly too high, most of all in the magnets Fe and FeSn, at 1.7 and 2.6 times the measured."}, "notes": ["BoltzTraP2 interpolated the bands from 2070 irreducible k-points. The sums over the Fermi surface are at 300 K, without spin–orbit coupling. The plasma frequency is Drude's, unscreened. All electrons are taken to have one mean free path λ, which isn't calculated. Correlations that make electrons heavier are left out.", "These are the figures of the magnetic order that is given, and can change much with that order.", "The remaining notes are on the crystal's structure and ground state.", "The magnetic orders were compared without spin–orbit coupling, which is strong on Ta, and can change which is lowest.", "r²SCAN+rVV10 can give a metal moments that are too large, or that the real one lacks, and can choose the wrong order."], "caution": "Some of these results are doubtful; see the notes after them.", "values": {"plasma_frequency_eV": 0.56, "rms_fermi_velocity_1e5_m_per_s": 1.97, "resistivity_times_mean_free_path_1e-16_ohm_m2": 373, "lowest_plasma_frequency_eV": 0.24, "highest_plasma_frequency_eV": 0.77, "resistivity_times_mean_free_path_along_best_axis_1e-16_ohm_m2": 274, "resistivity_times_mean_free_path_along_worst_axis_1e-16_ohm_m2": null}, "measured": ["Measured on TaTe2 (C2/m): plasma energy 2.83 eV (in the basal plane, 300 K, ab-plane reflectance)."], "structure": {"cell": {"a": 3.708, "b": 14.279, "c": 6.348}, "sites": [["Ta", "4a", 0, 0, 0], ["Te", "8c", 0, 0.1273, 0.3341]], "relaxed_in": "r²SCAN+rVV10", "starting_structure": "a calculated one from the Alexandria database"}, "ground_state": {"method": "r²SCAN+rVV10", "program": "dft", "energy_above_hull_meV_per_atom": 29, "magnetic_order": "antiferromagnetic"}, "notes_on_the_results": {"notes": ["The plasma frequency is 0.77 eV along b, 0.55 along a and 0.24 along c, with a root mean square of 0.56. On their own k-mesh, these sums have 0.087 states per eV and atom at the Fermi level.", "The resistivity times λ is 274 × 10⁻¹⁶ Ω m² along b, 277 along a and 1300 along c, with a harmonic mean of 373. A product of over 999 isn't given as a value, since it is only rough, and the k-mesh's noise can make it far too low.", "In this method it has few carriers, whose number rests on a slight overlap of the bands, so these figures are only rough.", "The remaining notes are on the crystal's structure and ground state.", "The crystal lies 29 meV per atom above another structure of this formula, one from the Materials Project in space group C2/m.", "The ground state's bands, in r²SCAN+rVV10, touch or overlap only slightly, and that functional can close a real gap.", "Spin–orbit coupling takes the ground state's density of states at the Fermi level from 0.12 to 0.30 per eV per atom."]}, "run_times": {"this_property": ["r²SCAN+rVV10 single point with band energies, 12 runs (12 atoms, 648 k-points, spin-polarised): from 41 s (bands at 54 k-points) to 3.7 min (bands at 690 k-points) on 16 vCPUs, summing to 26 min.", "BoltzTraP2, band interpolation and Boltzmann transport, 5 runs (12 atoms, 14 bands): from 3 s (54 irreducible k-points) to 28 s (2,070 irreducible k-points) on 4 vCPUs (AMD EPYC), summing to 44 s.", "Together these used 6.9 vCPU-hours."]}}